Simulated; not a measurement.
{"formula": "ZrRh3Ge2", "space_group": "P6_3/mmc", "property": "optical response and colour of a metal", "method": {"name": "r²SCAN", "program": "dft", "known_error": "In our tests on 21 metals, its reflectance near 633 nm missed the measured one by 4 percentage points in the median, but by 19 to 28 in copper, TiN and AuAl₂, and in an earlier test by 38 in VN."}, "notes": ["The spectrum is that of independent particles, without local fields or spin–orbit coupling. The free electrons' damping isn't calculated, but taken as 0.1 eV. The transitions between bands are smeared by 0.1 eV, and their lifetimes, which would smooth peaks and dips, are left out.", "A reflectance is a flat surface's at normal incidence, and the colour is that of its mirror reflection in daylight. They and ε are means over polarisations. The film is free-standing and has that mean ε, and the sunlight is AM1.5G. The sphere is far smaller than the wavelength, and a value for a range is a mean over photon energy. The dip is the lowest clear local minimum from 390 to 750 nm, and its place is only rough.", "The lowest plasmon is taken as the first energy at which ε₁ rises through zero with an ε₂ under 2, or under 5 if that zero is sharp. The strongest peak of energy loss can lie far higher. Over 8 eV ε₁ often grazes zero, so the plasmon can be many eV wide, and another zero could have counted. Its energy hasn't been tested against measurement."], "values": {"unscreened_plasma_energy_of_free_electrons_eV": 3.77, "least_unscreened_plasma_energy_over_polarisations_eV": 2.13, "polarisation_of_plasmon_and_onset": "across c", "lowest_plasmon_eV": 20.51, "interband_onset_eV": null, "reflectance_percent": {"450 nm": 48, "550 nm": 44, "633 nm": 44, "650 nm": 45}, "permittivity_at_633_nm": {"ε1": 6.3, "ε2": 15}, "dip_in_reflectance": {"wavelength_nm": 610, "reflectance_percent": 43}, "interband_ε2": {"0.5 eV": 36, "0.75 eV": 25, "1 eV": 28, "1.25 eV": 21, "1.5 eV": 22, "2 eV": 15, "3 eV": 22, "5 eV": 8.6}, "colour_CIELAB": {"L*": 72, "a*": 1, "b*": -4, "C*": 4}, "sunlight_absorbed_by_an_opaque_piece_percent": 48, "daylight_through_a_10_nm_film_percent": 27, "width_of_hyperbolic_range_eV": 0.0, "absorption_of_a_small_sphere_in_water_um2_per_um3": {"400 to 700 nm": 9.8, "700 to 1350 nm": 5.5}, "mean_interband_ε2_from_800_to_2500_nm": 25}, "structure": {"cell": {"a": 4.252, "c": 11.72}, "sites": [["Zr", "2b", 0, 0, 0.25], ["Rh", "2a", 0, 0, 0], ["Rh", "4f", "1/3", "2/3", 0.1256], ["Ge", "4f", "1/3", "2/3", 0.5921]], "relaxed_in": "r²SCAN", "starting_structure": "a calculated one from the Alexandria database"}, "ground_state": {"method": "r²SCAN", "program": "dft", "energy_above_hull_meV_per_atom": 0, "magnetic_order": "none"}, "notes_on_the_results": {"notes": ["The free electrons' plasma energy is 3.77 eV (4.4 across c and 2.1 along c). The plasmon is given for light polarised across c, where the crystal conducts best. That polarisation's ε₁ first rises through zero at 1.40 eV, but with an ε₂ of 20 that is too damped to count as a plasmon. The lowest zero that is sharp, or has little loss, is the plasmon at 20.51 eV.", "Up to 8 eV, the mean ε₂ of the transitions between bands has a local peak of 23 at 3.2 eV. For light polarised across c, the ε₂ of the transitions between bands is already over 1 at 0.3 eV, the lowest energy that is looked at, so no onset is given. A clear window, in which it stays under 1 just above the plasmon, is looked for only where the plasmon lies under 5 eV.", "At 633 nm, by axis, ε is 6.7 + 12i across c and 5.4 + 22i along c. Depending on the polarisation, it reflects 40% across c and 52% along c, a contrast of 12 points.", "The absorption of a small sphere of it in water has no strong, clear peak between 0.5 and 5 eV, but rises to 55 μm² per μm³ by 5 eV. The sphere's plasmon needs ε₁ near −3.5 and a small ε₂.", "From 5.48 eV to 6.93 eV, ε₁ is negative for one polarisation and positive for another, and that is the widest of several such stretches. But to count as hyperbolic it has to be larger in size than ε₂ in both, and no such range is 0.05 eV wide. Within that stretch it comes nearest at 5.87 eV, where ε is −1.0 + 8.5i across c and 0.91 + 7.2i along c."]}, "run_times": {"this_property": ["r²SCAN single point with independent-particle optics (12 atoms, 400 k-points, 188 bands, k·p interpolation between the k-points): 2.7 min on 4 vCPUs (AMD EPYC)."]}}